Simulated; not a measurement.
{"what": "The least recoil energy that knocks O off a surface, as in sputtering and in the ion step of plasma atomic layer etching", "surface": "bare wurtzite ZnO(10-10)", "kick": "It's given to the O atom, 25° from the outward normal, towards one azimuth that was drawn at random from those with no atom straight ahead.", "series": "Other records change the material, its ending, the modifier, its coverage, the kicked atoms or the angle.", "method": "Born–Oppenheimer molecular dynamics in plane-wave PAW DFT, with r²SCAN in VASP, a cutoff of 400 eV and no dipole correction. It has Γ alone, Gaussian smearing of 0.08 eV, whose free energy it follows, and the PAW files O and Zn.", "search": "The kicked atoms are given one common velocity, and the rest start still, at 0 K. Velocity Verlet moves them on VASP's forces, with no thermostat and a time step that keeps each move under about 0.1 Å. As bonds stretch, the electrons are solved again from spin-polarised starts, and a lower state is taken. A trial near the threshold then goes back to about where that state became the lower. The energy that it still gains is added to the outward motion of the kicked atoms and their ligands. A trial ends once the leading atom has turned back, or has come clear, with whatever it carries, by 2.5 Å more than the covalent radii's sum and at least 4 Å, or by 0.8 Å less once it's over the whole slab and pulled by under 0.2 eV/Å. One that does neither in 1.6 ps or 700 steps, or that nears the slab's next image, counts as not leaving. One that is clear counts as leaving if it has energy to spare. That is its kinetic energy along the normal, less the binding that remains and the numerical drift of the total energy, of which a hot molecule, or one with atoms that weren't kicked, is charged only its rise's share. The binding comes from the slab and the fragment calculated apart, each neutral and as it stands. Kicks are tried until one that takes it off and one that doesn't lie within 6%. That assumes that a stronger kick never does less, which can fail where the atom runs into others or can take them with it. Where that seemed likely, a weaker kick was tried too.", "limits": "This is one site and one direction, and counts only the first flight. What leaves is taken to be neutral, and the electrons stay in their lowest state that was found. Their total spin is free to change, which a real flight may be too quick for, and would then cost more. There are no vibrations, which would spread the threshold, and no spin–orbit coupling, which would lower it for a heavy open-shell atom. It isn't the ion energy at which sputtering begins, since an ion passes on only part of its energy, and that has to be turned outwards.", "check_against_measurements": "Three thresholds in r²SCAN were checked against electron-beam damage. A threshold's largest part is the energy to free an atom, which was checked by 24 elements' cohesive energies, without zero-point or spin–orbit terms. In r²SCAN those are a mean of 0.36 eV (6%) off, and the differences between elements 0.51 eV (25%), of which 94% have the right sign. The three thresholds meet the marks that were set beforehand, and those differences miss theirs, of 20%. Neither check has a surface of this sort, so it's unchecked.", "slab": "Zn₆₄O₆₄, over 134 Å². The slab was cut from the bulk crystal, with 4 bilayers, of which the lowest 2 are held. Its back is bare and relaxed. Its lattice is r²SCAN+rVV10's, from our DFT code. Its free atoms were relaxed in r²SCAN in VASP, to a largest force of 0.03 eV/Å.", "threshold_in_r²SCAN": {"eV": 7.68, "between_eV": [7.479, 7.89], "found": "where the spare energy vanishes, by interpolation", "the_O_leaves_just_above_it_as": "O", "ratio_to_the_frozen_removal_energy": 1.23, "note": "After a kick of 7.479 eV, O comes clear, but too slowly along the normal to get away. It then still has 0.9 eV of sideways motion, and wasn't followed further, so it might bounce off, and a kick under this threshold remove it in the end."}, "the_kicked_atoms": {"about": "In r²SCAN, before the kick. Bonds are judged by distance, up to 1.25 times the covalent radii's sum, but none is counted between a compound's cations, and only one for an H on a non-metal. Bader's charges scatter by about 0.1 e between like atoms.", "kicked_mass_Da": 16.0, "depth_of_the_O_under_the_highest_atom_Å": 0.0, "bonds_to_the_rest_Å": {"O–Zn": [1.85, 1.91, 1.91]}, "Bader_charges_e": {"the_kicked_O": -1.22, "mean_of_the_atoms_that_hold_it": {"Zn": 1.25}}, "the_slab's_gap_on_these_k_points_eV": 1.25}, "frozen_removal_energy": {"about": "The energy to take the kicked atoms far away with every atom frozen, theirs and the slab's, as single points on the r²SCAN structure. The slab and the free atoms are each neutral, and each the lowest that a few starting spins led to. The other methods start from r²SCAN's electronic states, and only rVV10 has long-range dispersion. Nothing relaxes, so it's more than a desorption energy.", "eV": {"r²SCAN": 6.25, "r²SCAN+rVV10": 6.32, "PBEsol": 6.48, "RPBE": 5.47, "HSE06": 6.0}, "the_methods": "agree that it costs energy", "spread_eV": 1.01, "spread_%_of_r²SCAN's": 16.2, "moments_in_r²SCAN_μB": {"free O": 2, "the slab that is left": 0.0}}, "trials_in_r²SCAN": [{"kick_eV": 7.479, "outcome": "O comes clear, but would fall back", "after_fs": 95, "steps_calculated": 56, "highest_rise_Å": 3.11, "kinetic_energy_along_the_normal_eV": 0.07, "binding_that_remains_eV": 0.11, "spare_eV": -0.17, "gained_by_changes_of_spin_state_eV": 0.02, "drift_of_the_total_energy_%_of_the_kick": 1.7}, {"kick_eV": 7.89, "outcome": "O leaves", "after_fs": 75, "steps_calculated": 54, "highest_rise_Å": 3.24, "kinetic_energy_along_the_normal_eV": 0.39, "binding_that_remains_eV": 0.1, "spare_eV": 0.18, "gained_by_changes_of_spin_state_eV": 0.03, "drift_of_the_total_energy_%_of_the_kick": 1.4}, {"kick_eV": 8.324, "outcome": "O leaves", "after_fs": 69, "steps_calculated": 54, "highest_rise_Å": 3.39, "kinetic_energy_along_the_normal_eV": 0.71, "binding_that_remains_eV": 0.08, "spare_eV": 0.5, "gained_by_changes_of_spin_state_eV": 0.28, "drift_of_the_total_energy_%_of_the_kick": 1.5}, {"kick_eV": 9.986, "outcome": "O leaves", "after_fs": 50, "steps_calculated": 50, "highest_rise_Å": 3.39, "kinetic_energy_along_the_normal_eV": 2.2, "binding_that_remains_eV": 0.11, "spare_eV": 1.99, "gained_by_changes_of_spin_state_eV": 0.07, "drift_of_the_total_energy_%_of_the_kick": 1.0}], "the_slowest_flight_that_left": {"about": "In r²SCAN, after the kick of 7.89 eV. The rise, the kinetic energy and the pull are along the normal, for the centre of mass of the kicked atoms with any ligands that hung on them, less any that have broken away. Their moment is that within the PAW spheres, which hold only part of it.", "columns": ["fs", "rise_Å", "kinetic_energy_eV", "the_cell's_potential_energy_eV", "pull_back_eV_per_Å", "moment_μB"], "rows": [[6.59, 0.57, 5.67, 1.06, 2.68, 0.0], [12.87, 1.05, 4.0, 2.78, 4.07, 0.0], [20.38, 1.51, 2.32, 4.34, 2.96, 0.53], [32.36, 2.06, 1.34, 5.15, 1.56, 1.17], [46.27, 2.54, 0.74, 5.62, 0.92, 1.3], [64.04, 3.01, 0.45, 5.97, 0.35, 1.45]], "hardest_pull_eV_per_Å": 4.17, "at_a_rise_of_Å": 1.21, "as_O_comes_clear": {"angle_from_the_normal_deg": 59, "kinetic_energy_of_its_sideways_motion_eV": 1.07, "kinetic_energy_of_the_slab_eV": 0.42, "largest_move_of_an_atom_of_the_slab_Å": 0.46}}, "least_energy_of_a_particle_that_could_give_the_kick": {"about": "By the kinematics of one elastic head-on collision, from the r²SCAN threshold. They hold only for one direct hit from behind the atom, as by an electron that has crossed a thin foil, and aren't thresholds for a plasma's ions.", "an_ion_eV": {"He": 12.0, "Ne": 7.78, "Ar": 9.4, "Kr": 14.3, "Xe": 19.8}, "an_electron_keV": 53.2}, "tests_of_the_method": {"The frozen removal energy in r²SCAN on a shifted 2×2 mesh": {"eV": 6.51, "difference_eV": 0.26, "difference_%": 4.1}}, "structure": {"about": "In Å, with atoms counted from 0.", "cell": [[12.903, 0.0, 0.0], [0.0, 10.392, 0.0], [0.0, 0.0, 23.3]], "symbols": ["Zn", "Zn", "Zn", "Zn", "Zn", "Zn", "Zn", "Zn", "O", "O", "O", "O", "O", "O", "O", "O", "Zn", "Zn", "Zn", "Zn", "Zn", "Zn", "Zn", "Zn", "O", "O", "O", "O", "O", "O", "O", "O", "Zn", "Zn", "Zn", "Zn", "Zn", "Zn", "Zn", "Zn", "O", "O", "O", "O", "O", "O", "O", "O", "Zn", "Zn", "Zn", "Zn", "Zn", "Zn", "Zn", "Zn", "O", "O", "O", "O", "O", "O", "O", "O", "Zn", "Zn", "Zn", "Zn", "Zn", "Zn", "Zn", "Zn", "O", "O", "O", "O", "O", "O", "O", "O", "Zn", "Zn", "Zn", "Zn", "Zn", "Zn", "Zn", "Zn", "O", "O", "O", "O", "O", "O", "O", "O", "Zn", "Zn", "Zn", "Zn", "Zn", "Zn", "Zn", "Zn", "O", "O", "O", "O", "O", "O", "O", "O", "Zn", "Zn", "Zn", "Zn", "Zn", "Zn", "Zn", "Zn", "O", "O", "O", "O", "O", "O", "O", "O"], "positions": [[1.607, 5.359, 2.344], [1.607, 0.163, 2.344], [4.833, 5.359, 2.344], [4.833, 0.163, 2.344], [8.059, 5.359, 2.344], [8.059, 0.163, 2.344], [11.284, 5.359, 2.344], [11.284, 0.163, 2.344], [1.611, 1.972, 2.0], [1.611, 7.168, 2.0], [4.837, 1.972, 2.0], [4.837, 7.168, 2.0], [8.062, 1.972, 2.0], [8.062, 7.168, 2.0], [11.288, 1.972, 2.0], [11.288, 7.168, 2.0], [12.901, 2.578, 2.815], [12.901, 7.774, 2.815], [3.224, 2.578, 2.815], [3.224, 7.774, 2.815], [6.45, 2.578, 2.815], [6.45, 7.774, 2.815], [9.676, 2.578, 2.815], [9.676, 7.774, 2.815], [12.897, 4.541, 2.964], [12.897, 9.737, 2.964], [3.22, 4.541, 2.964], [3.22, 9.737, 2.964], [6.446, 4.541, 2.964], [6.446, 9.737, 2.964], [9.672, 4.541, 2.964], [9.672, 9.737, 2.964], [-0.001, 5.179, 4.878], [-0.001, 10.376, 4.878], [3.225, 5.179, 4.878], [3.225, 10.376, 4.878], [6.45, 5.179, 4.878], [6.45, 10.376, 4.878], [9.676, 5.179, 4.878], [9.676, 10.376, 4.878], [0.003, 1.941, 4.765], [0.003, 7.137, 4.765], [3.228, 1.941, 4.765], [3.228, 7.137, 4.765], [6.454, 1.941, 4.765], [6.454, 7.137, 4.765], [9.68, 1.941, 4.765], [9.68, 7.137, 4.765], [1.616, 2.556, 5.675], [1.616, 7.752, 5.675], [4.841, 2.556, 5.675], [4.841, 7.752, 5.675], [8.067, 2.556, 5.675], [8.067, 7.752, 5.675], [11.293, 2.556, 5.675], [11.293, 7.752, 5.675], [1.612, 4.53, 5.758], [1.612, 9.726, 5.758], [4.838, 4.53, 5.758], [4.838, 9.726, 5.758], [8.064, 4.53, 5.758], [8.064, 9.726, 5.758], [11.289, 4.53, 5.758], [11.289, 9.726, 5.758], [1.612, 5.161, 7.647], [1.612, 10.357, 7.647], [4.838, 5.161, 7.646], [4.838, 10.357, 7.647], [8.063, 5.161, 7.647], [8.063, 10.358, 7.647], [11.289, 5.161, 7.647], [11.289, 10.357, 7.647], [1.612, 1.941, 7.566], [1.612, 7.137, 7.566], [4.837, 1.94, 7.566], [4.838, 7.137, 7.566], [8.063, 1.941, 7.566], [8.063, 7.136, 7.566], [11.289, 1.941, 7.565], [11.289, 7.137, 7.566], [-0.001, 2.588, 8.458], [-0.001, 7.785, 8.458], [3.225, 2.588, 8.458], [3.225, 7.785, 8.458], [6.45, 2.588, 8.457], [6.451, 7.784, 8.458], [9.677, 2.589, 8.457], [9.676, 7.784, 8.458], [-0.001, 4.548, 8.571], [-0.001, 9.744, 8.571], [3.225, 4.547, 8.571], [3.225, 9.744, 8.571], [6.45, 4.548, 8.571], [6.451, 9.744, 8.571], [9.676, 4.548, 8.571], [9.676, 9.743, 8.571], [12.902, 5.169, 10.527], [-0.001, 10.365, 10.527], [3.225, 5.169, 10.527], [3.225, 10.365, 10.527], [6.452, 5.169, 10.527], [6.45, 10.365, 10.527], [9.676, 5.169, 10.527], [9.677, 10.365, 10.527], [-0.002, 1.943, 10.379], [12.902, 7.139, 10.379], [3.225, 1.943, 10.379], [3.224, 7.139, 10.379], [6.449, 1.943, 10.378], [6.451, 7.139, 10.379], [9.677, 1.943, 10.378], [9.675, 7.139, 10.379], [1.611, 2.751, 11.026], [1.612, 7.949, 11.026], [4.837, 2.754, 11.026], [4.838, 7.946, 11.026], [8.063, 2.749, 11.026], [8.063, 7.95, 11.025], [11.289, 2.753, 11.025], [11.289, 7.947, 11.026], [1.612, 4.568, 11.366], [1.612, 9.766, 11.366], [4.838, 4.57, 11.367], [4.838, 9.763, 11.366], [8.064, 4.566, 11.364], [8.063, 9.767, 11.367], [11.289, 4.57, 11.367], [11.29, 9.764, 11.366]], "held_atoms": [0, 1, 2, 3, 4, 5, 6, 7, 8, 9, 10, 11, 12, 13, 14, 15, 16, 17, 18, 19, 20, 21, 22, 23, 24, 25, 26, 27, 28, 29, 30, 31, 32, 33, 34, 35, 36, 37, 38, 39, 40, 41, 42, 43, 44, 45, 46, 47, 48, 49, 50, 51, 52, 53, 54, 55, 56, 57, 58, 59, 60, 61, 62, 63], "kicked_atoms": [120], "direction_of_the_kick": [-0.309, -0.288, 0.906], "moves_of_over_0.2_Å_by_the_end_of_the_trial_at_7.89_eV": {"Zn 96": [0.14, -0.12, 0.11], "O 106": [-0.14, 0.1, 0.15], "Zn 112": [-0.09, 0.27, 0.36], "O 120": [-1.44, -2.33, 3.24]}}, "run_times": ["r²SCAN relaxation in VASP (128 atoms): 936 s on 32 vCPUs (AMD EPYC).", "single point in VASP (r²SCAN), 8 runs (127 to 128 atoms): 194 to 660 s each on 32 vCPUs (AMD EPYC, Intel Xeon).", "single points of a free atom or molecule in VASP, in several spin states (r²SCAN) (1 atoms): 37 s on 16 vCPUs (AMD EPYC).", "a leg of a r²SCAN trajectory in VASP, 12 runs (128 atoms): 1,526 to 5,071 s each on 32 vCPUs (AMD EPYC, Intel Xeon).", "single points in VASP (r²SCAN, r²SCAN+rVV10, PBEsol, RPBE), 2 runs (127 to 128 atoms): 228 to 1,244 s each on 32 vCPUs (AMD EPYC, Intel Xeon).", "single points of a free atom or molecule in VASP, in several spin states (r²SCAN, r²SCAN+rVV10, PBEsol, RPBE) (1 atoms): 45 s on 16 vCPUs (AMD EPYC).", "r²SCAN single point in VASP, with Bader's charges by critic2 (128 atoms): 149 s on 32 vCPUs (AMD EPYC).", "single points in VASP (r²SCAN, HSE06), 2 runs (127 to 128 atoms): 1,143 to 1,572 s each on 32 vCPUs (AMD EPYC, Intel Xeon).", "single points of a free atom or molecule in VASP, in several spin states (r²SCAN, HSE06) (1 atoms): 55 s on 16 vCPUs (AMD EPYC)."]}